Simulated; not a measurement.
{"formula": "BaNiAuSn2", "space_group": "P4/nmm", "property": "Mössbauer parameters", "of": {"nucleus": "197Au"}, "method": {"name": "r²SCAN", "program": "dft", "known_error": "Those of linear gold(I) were 11 to 38% too small, and those of square-planar gold(III) up to 1.9 mm/s off, most of all where the measured one is near zero."}, "notes": ["Spin–orbit coupling is left out, which can move the gradients at and beside Au and Sn. In our tests it moved some heavy elements' by next to nothing, and Bi's in Bi₂Se₃ by over half.", "The line was fitted to shifts from −1.47 to +2.45 mm/s, so one outside that range may be further off."], "values": {"sites": {"Au": {"isomer_shift_mm_per_s": null, "quadrupole_splitting_mm_per_s": -0.37, "Vzz_1e21_V_per_m2": -3.5, "asymmetry": 0, "Vzz_axis": "along c"}}}, "structure": {"origin_choice": 2, "cell": {"a": 4.744, "c": 10.603}, "sites": [["Ba", "2c", 0.25, 0.25, 0.2476], ["Ni", "2c", 0.25, 0.25, 0.6108], ["Au", "2a", 0.75, 0.25, 0], ["Sn", "2b", 0.75, 0.25, 0.5], ["Sn", "2c", 0.25, 0.25, 0.8546]], "relaxed_in": "r²SCAN", "starting_structure": "a calculated one from the Open Quantum Materials Database"}, "ground_state": {"method": "r²SCAN", "program": "dft", "energy_above_hull_meV_per_atom": 70, "magnetic_order": "none"}, "notes_on_the_results": {"notes": ["The parameters are for atoms at rest. Velocities are for the γ ray of 77.3 keV. The splitting has the sign of eQVzz, for the ground level's tabulated quadrupole moment Q of +547 mb (Stone, IAEA, INDC(NDS)-0833, 2021).", "At Au the isomer shift comes out as +3.00 mm/s.", "By Löwdin's projections in the DFT code, Au's d orbitals hold 9.66 electrons, and dxy + dx²−y² − (dxz + dyz)/2 − dz² is +0.02, with z along the axis of Vzz. These counts move charge from anions to cations, so they compare only between sites with like neighbours, and to about 0.03 electron. A positive imbalance makes Vzz more positive, but uneven p orbitals, which aren't counted, often outweigh it.", "The isomer shift is against a source in Pt, from the density at the nucleus by a straight line that is fitted to the measured shifts of 12 sites. It misses those by nearly a fifth of their range, so the shift isn't given as a value."]}, "run_times": {"this_property": ["r²SCAN single point with electric field gradients (10 atoms, 1,620 k-points): 2.1 min on 4 vCPUs (Intel Xeon).", "r²SCAN single point with electric field gradients on a coarser k-mesh as a check (10 atoms, 768 k-points): 79 s on 4 vCPUs (Intel Xeon).", "r²SCAN single point (10 atoms, 384 k-points): 36 s on 4 vCPUs (AMD EPYC).", "Together these used 16 vCPU-minutes."]}}